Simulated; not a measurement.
{"formula": "Hf4CoNi", "space_group": "I422", "property": "orbital make-up of the electronic states", "method": {"name": "r²SCAN, with Löwdin's projections of the states", "program": "our DFT code", "known_error": "In our tests on 61 crystals, our DFT code and VASP agreed within 0.05 eV on a centre and 1 point on a share nine times in ten, but another choice of orbitals often changes a share by 10 to 60% of itself, and typically moves a centre by 0.1 eV, or by 0.3 for an early metal's d and 0.7 for a metal's p."}, "notes": ["Our DFT code projects the states on free atoms' orbitals, made orthogonal by Löwdin's method, and our own script averages over energy, so counts and shares are approximate.", "A shell's centre is the mean energy of the middle 80% of its filled states, over all its element's atoms, and its marks are the means around their 10% and 90% points. Its count includes its share of the bonds, so a formally empty shell has one too.", "Energies are from the Fermi level, and states are counted down to −12 eV, or −17 for Hf 5d. A shell may have gaps between its marks, so its centre is a mean and needn't be a level. Weight in a distant band can pull a mark far out, and the centre too.", "Densities of states are of both spins, and are converged to about 5%, except beside narrow peaks and in dips. Those at the Fermi level are averaged over about 0.1 eV, so beside a steep edge they take in its tail.", "The rest of the states lies in shells that aren't named, such as most elements' outer s, or in no orbital, as between the atoms. Most metals' empty p shells aren't projected on, so their neighbours' counts and shares take in part of that weight.", "These states are calculated without spin–orbit coupling, which would split Hf 5d.", "The remaining notes are on the crystal's structure and ground state.", "r²SCAN puts the magnetic metals Cr, Fe and Co too low in energy beside many of their compounds, so one that has been made can seem unstable, most of all where that element is among its competing phases.", "r²SCAN can give a metal moments that are too large, or that the real one lacks, and can choose the wrong order."], "caution": "The crystal's structure or ground state is in some doubt; see the notes after the results.", "values": {"filled_shells": {"Hf 5d": {"electrons_per_atom": 3.1, "centre_eV": -1.87, "lower_mark_eV": -4.0, "upper_mark_eV": -0.3}, "Co 3d": {"electrons_per_atom": 7.9, "centre_eV": -2.11, "lower_mark_eV": -3.3, "upper_mark_eV": -1.0}, "Ni 3d": {"electrons_per_atom": 8.8, "centre_eV": -2.59, "lower_mark_eV": -3.5, "upper_mark_eV": -1.4}}, "states_at_the_fermi_level_per_eV_per_atom": 0.64, "mean_states_per_eV_per_atom_in_ranges_from_the_fermi_level": {"−1.5 to 0 eV": 1.05, "−0.3 to 0 eV": 0.95, "0 to 0.3 eV": 0.78, "0 to 1.5 eV": 1.01}, "shares_at_the_fermi_level_percent": {"Hf 5d": 64, "Co 3d": 15, "Ni 3d": 9, "the rest": 13}, "states_at_the_fermi_level_per_eV_per_atom_of_its_element": {"Hf 5d": 0.61, "Co 3d": 0.56, "Ni 3d": 0.34}}, "structure": {"cell": {"a": 6.288, "c": 5.429}, "sites": [["Hf", "8j", 0.1717, 0.6717, 0.25], ["Co", "2a", 0, 0, 0], ["Ni", "2b", 0, 0, 0.5]], "relaxed_in": "r²SCAN", "starting_structure": "a calculated one from the Alexandria database"}, "ground_state": {"method": "r²SCAN", "program": "our DFT code", "energy_above_hull_meV_per_atom": 47, "magnetic_order": "ferromagnetic", "kind_of_order_is_decided_in_this_method": false}, "notes_on_the_results": {"notes": ["Within 1.5 eV of the Fermi level the density of states, per eV and atom and averaged over about 0.1 eV, is highest (1.40) at −0.60 eV. Within 1.5 eV of the Fermi level it is lowest (0.57) at the upper end of that range.", "The remaining notes are on the crystal's structure and ground state.", "The magnetic order is undecided, since the lowest states are too close to rank with confidence."]}, "run_times": {"this_property": ["Our DFT code, r²SCAN single point with density of states (6 atoms, 9×9×9 k-mesh, 16×16×16 k-mesh for the density of states, spin-polarised): 1.8 min on 16 vCPUs (AMD EPYC)."]}}